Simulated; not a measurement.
{"formula": "SrCa2Rh", "space_group": "Cmcm", "property": "orbital make-up of the electronic states", "method": {"name": "r²SCAN, with Löwdin's projections of the states", "program": "our DFT code", "known_error": "In our tests on 61 crystals, our DFT code and VASP agreed within 0.05 eV on a centre and 1 point on a share nine times in ten, but another choice of orbitals often changes a share by 10 to 60% of itself, and typically moves a centre by 0.1 eV, or by 0.3 for an early metal's d and 0.7 for a metal's p."}, "notes": ["Our DFT code projects the states on free atoms' orbitals, made orthogonal by Löwdin's method, and our own script averages over energy, so counts and shares are approximate.", "A shell's centre is the mean energy of the middle 80% of its filled states, over all its element's atoms, and its marks are the means around their 10% and 90% points. Its count includes its share of the bonds, so a formally empty shell has one too.", "Energies are from the Fermi level, and states are counted down to −12 eV. A shell may have gaps between its marks, so its centre is a mean and needn't be a level. Weight in a distant band can pull a mark far out, and the centre too.", "Densities of states are of both spins, and are converged to about 5%, except beside narrow peaks and in dips. Those at the Fermi level are averaged over about 0.1 eV, so beside a steep edge they take in its tail.", "The rest of the states lies in shells that aren't named, such as most elements' outer s, or in no orbital, as between the atoms. Most metals' empty p shells aren't projected on, so their neighbours' counts and shares take in part of that weight.", "The empty d shells of Sr and Ca are projected on for the shares, and not for the counts.", "The d shells of Sr and Ca are wide enough to take in part of the neighbours' states, so their weight at the Fermi level can be too high."], "values": {"filled_shells": {"Rh 4d": {"electrons_per_atom": 9.1, "centre_eV": -1.68, "lower_mark_eV": -2.1, "upper_mark_eV": -1.3}}, "states_at_the_fermi_level_per_eV_per_atom": 0.59, "mean_states_per_eV_per_atom_in_ranges_from_the_fermi_level": {"−1.5 to 0 eV": 0.66, "−0.3 to 0 eV": 0.53, "0 to 0.3 eV": 0.55, "0 to 1.5 eV": 0.91}, "shares_at_the_fermi_level_percent": {"Ca 3d": 31, "Sr 4d": 27, "Rh 4d": 12, "the rest": 30}, "states_at_the_fermi_level_per_eV_per_atom_of_its_element": {"Sr 4d": 0.63, "Ca 3d": 0.36, "Rh 4d": 0.29}}, "structure": {"cell": {"a": 4.187, "b": 12.84, "c": 9.555}, "sites": [["Sr", "4c", 0, 0.0776, 0.25], ["Ca", "8f", 0, 0.3441, 0.0709], ["Rh", "4c", 0, 0.753, 0.25]], "relaxed_in": "r²SCAN", "starting_structure": "a calculated one from the Alexandria database"}, "ground_state": {"method": "r²SCAN", "program": "our DFT code", "energy_above_hull_meV_per_atom": 26, "magnetic_order": "none"}, "notes_on_the_results": {"notes": ["Within 1.5 eV of the Fermi level the density of states, per eV and atom and averaged over about 0.1 eV, is highest (3.85) at the lower end of that range. Within 1.5 eV of the Fermi level it is lowest (0.37) at −0.35 eV."]}, "run_times": {"this_property": ["Our DFT code, r²SCAN single point with density of states, 2 runs (8 atoms, 324 k-points, 2,023-point k-mesh for the density of states): 24 to 43 s each on 16 vCPUs.", "Of these, the runs added for the analysis of the shells (methods run: r²SCAN) used 11 vCPU-minutes.", "Of these, the runs added for the analysis of the Fermi level (methods run: r²SCAN) used 6.4 vCPU-minutes.", "A calculation may also rest on runs that weren't added for it."]}}